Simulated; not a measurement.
{"material": "amorphous SiO₂/largely crystalline HfO₂ with an oxide layer of 75% Li and 25% Eu", "family": "dipole layers between amorphous silica and largely crystalline hafnia", "design": {"dopant": "Li", "codopant": "Eu", "share": 25}, "added_cations_1e14_per_cm2": {"Eu": 1.81, "Li": 5.44}, "method": "Learned potentials made this structure. NEP89 quenched the two films, and PET-MAD relaxed them, and then, with every mass set to 25 u, melted the middle of the stack at 5000 K, held it at 3200 K for 4.5 ps, cooled it to 1400 K in 9 ps and then to 100 K, and relaxed it. r²SCAN in VASP at 420 eV (PAW, Γ point, dipole correction) then relaxed it for up to 12 steps, towards 0.12 eV/Å. Atoms tagged 0 stayed where the potentials put them, and those tagged 2 moved as one body. A threshold shift is the vacuum step of a blank, which is the same stack with a layer of HfO₂, less this stack's. The learned potential is poor for open 4f shells, so it melted Y in place of Eu, and only the DFT relaxation tells the two apart. There Eu is trivalent, with its 4f electrons held in the core, so their levels are left out of the gap. Our DFT code has no PAW file of Eu, Gd or Yb with 4f in the core, so VASP calculated these cells. The undoped ones are our DFT code's.", "check_against_measurements": "This method missed its check: for six elements, differences between mean shifts were 0.32 V off, where 0.25 was allowed and predicting no change gives 0.44. That supports a large change's direction, and not its size. The other quantities are unchecked. No measured shift was compared for Eu. No measured shift was compared for Li.", "limits": "There is no silicon channel, gate metal or fixed charge, and the layer was put at the interface by hand. The potentials have no explicit long-range electrostatics. PET-MAD's energies favour large dipoles more than r²SCAN's do, so it probably exaggerates differences between layers. The slab's free faces can set its gap. The melt's height is fixed by an assumed volume for each oxide, which the added thickness mostly repeats.", "note": "This is one small glass. Its step scatters from glass to glass by 0.6 to 1.2 V, depending on the layer, so only the mean of many is a prediction. A state's shares are of its weight inside VASP's PAW spheres, and another division would give other shares.", "zero_of_the_shifts": "The blank only adds HfO₂ to HfO₂, which should shift nothing, yet its vacuum step lies 0.26 ± 0.05 V from that of the stack with no layer, for an unknown cause. So the zero of these shifts is unsure by about that much, and those from the blank were mostly more negative than the measured ones.", "threshold_shift_of_all_cells_V": {"mean": -0.708, "standard_error": 0.075, "cells": 128, "mean_from_the_stack_with_no_layer": -0.443}, "r2SCAN": {"vacuum_step_hafnia_less_silica_eV": -0.614, "slab_gap_eV": 4.267, "highest_filled_state_shares": {"O": 0.94, "Si": 0.0, "Hf": 0.03, "Eu": 0.0, "Li": 0.02}, "lowest_empty_state_shares": {"O": 0.34, "Si": 0.12, "Hf": 0.43, "Eu": 0.1, "Li": 0.02}, "threshold_shift_V": -0.134, "largest_force_left_eV_per_angstrom": 1.141, "dopants": {"Eu": {"effective_coordination_number": 4.03, "oxygen_bond_angstrom": 2.199, "share_of_its_oxygens_on_Si": 0.78, "share_of_its_oxygens_on_Hf": 0.33}, "Li": {"effective_coordination_number": 2.82, "oxygen_bond_angstrom": 1.923, "share_of_its_oxygens_on_Si": 0.47, "share_of_its_oxygens_on_Hf": 0.6}}, "Si_O_Si_bridges": 43, "oxygens_on_one_Si": 10, "O_O_bonds": 0}, "structure_from_the_learned_potentials": {"cell_angstrom": [10.5, 10.5, 28.0], "elements": "O Si Si O Si Si O O O O O O O O Si Si O Si O O Si O Si O O O O O O O O O Si Si Si Si O Si O O O O O O O O O Si Si Si O O Si O Si Si Si O O Si O Si O O O O O O O O Si O O O O Hf O Hf Hf O O Hf O O Hf O O O O O O O O O Hf O O O O Hf Hf O Hf Hf Hf O O Hf O Hf O O Hf Hf Hf O Hf O Hf Hf O Hf O O O O O O O O O O O O Hf O O Hf O O Hf Hf O O O O Eu Li Li O O Li O Eu Li Li Li O", "tags": "00111101010010011110101010000111100000111001111110000100010111100000100121211221211121122222111212121221122221222221121211111112212111122221121211111111111111", "positions_angstrom": [[3.792, 8.636, 7.759], [7.759, 6.128, 6.026], [9.798, 1.13, 9.556], [6.799, 7.116, 11.8], [10.439, 8.776, 9.001], [1.597, 10.138, 11.032], [2.529, 9.743, 5.83], [4.037, 5.012, 9.944], [0.84, 8.974, 7.633], [9.647, 7.356, 9.115], [9.82, 1.981, 8.161], [0.315, 0.647, 6.141], [0.938, 8.84, 10.275], [5.934, 2.507, 5.735], [5.158, 8.145, 8.5], [6.811, 0.198, 11.905], [9.369, 6.444, 13.824], [3.158, 1.26, 9.183], [1.639, 3.3, 14.566], [5.305, 6.587, 8.118], [6.156, 3.128, 12.716], [7.894, 6.068, 7.637], [1.335, 4.189, 13.262], [7.062, 10.428, 5.69], [6.578, 3.051, 9.627], [6.581, 5.103, 5.578], [7.075, 1.338, 7.888], [5.059, 8.904, 5.452], [7.426, 7.683, 5.617], [5.166, 8.396, 10.065], [5.85, 9.431, 12.437], [6.402, 0.528, 10.35], [7.933, 3.506, 10.379], [0.003, 4.905, 6.165], [1.467, 10.311, 6.914], [2.9, 5.617, 5.959], [6.392, 8.9, 7.757], [5.436, 4.038, 6.043], [4.84, 3.234, 11.748], [4.145, 7.36, 12.254], [9.441, 10.088, 9.121], [0.161, 3.307, 6.011], [8.515, 2.015, 5.839], [7.482, 3.819, 11.91], [1.82, 9.728, 12.551], [8.885, 2.147, 10.477], [2.913, 2.679, 9.94], [0.147, 6.468, 14.791], [6.111, 1.56, 9.136], [7.073, 1.446, 6.269], [10.377, 5.223, 7.764], [4.625, 1.343, 8.467], [3.629, 8.592, 6.123], [8.702, 4.814, 9.782], [6.535, 8.962, 6.118], [9.963, 1.967, 6.541], [4.356, 5.309, 8.382], [2.478, 4.245, 12.074], [9.2, 5.596, 5.444], [3.558, 3.806, 10.953], [2.989, 0.101, 10.31], [5.455, 7.979, 11.616], [0.531, 0.912, 10.664], [1.372, 5.433, 5.491], [4.016, 4.548, 5.372], [2.956, 5.472, 7.584], [5.168, 4.098, 7.658], [2.117, 0.875, 7.988], [0.636, 1.165, 18.208], [3.246, 7.139, 5.551], [9.157, 5.873, 8.616], [8.725, 0.797, 16.72], [4.258, 7.482, 22.628], [7.442, 8.276, 15.075], [0.76, 10.296, 22.583], [5.952, 0.121, 18.551], [4.196, 1.364, 18.905], [0.76, 3.676, 21.093], [4.26, 8.928, 21.106], [6.074, 3.807, 14.113], [6.012, 5.091, 20.612], [2.349, 5.137, 18.518], [9.58, 3.426, 16.885], [3.997, 8.519, 15.07], [4.259, 3.675, 21.096], [0.83, 7.939, 15.098], [5.938, 1.504, 17.007], [6.012, 10.341, 20.622], [0.759, 5.042, 22.568], [7.757, 10.295, 22.583], [7.762, 5.042, 22.568], [2.51, 5.09, 20.612], [7.854, 3.929, 18.912], [5.652, 6.798, 17.307], [2.388, 0.2, 18.503], [7.757, 2.238, 22.624], [9.508, 8.806, 17.085], [7.757, 7.482, 22.627], [5.912, 9.373, 16.926], [6.009, 6.338, 22.198], [7.528, 8.079, 17.045], [4.258, 2.236, 22.626], [0.76, 8.929, 21.109], [1.001, 2.403, 16.263], [7.764, 2.43, 17.323], [2.51, 2.561, 20.811], [9.51, 7.815, 20.817], [7.759, 8.929, 21.107], [9.508, 10.342, 20.627], [6.261, 5.264, 18.48], [6.009, 7.815, 20.816], [2.509, 10.342, 20.624], [9.509, 6.336, 22.198], [9.508, 1.094, 22.208], [2.509, 6.337, 22.198], [0.747, 9.203, 18.985], [9.671, 4.997, 18.252], [0.759, 2.238, 22.623], [9.446, 10.458, 18.449], [6.009, 1.09, 22.205], [0.625, 6.408, 18.71], [0.845, 7.855, 17.308], [2.772, 6.769, 17.39], [2.614, 3.859, 17.028], [8.041, 6.306, 17.996], [6.082, 3.978, 16.987], [7.74, 1.255, 18.944], [9.508, 2.563, 20.813], [4.263, 10.294, 22.58], [10.415, 6.003, 16.347], [4.26, 5.041, 22.569], [4.236, 9.236, 18.904], [10.412, 3.806, 12.659], [0.774, 3.904, 18.983], [4.147, 8.221, 17.017], [9.51, 5.09, 20.611], [6.008, 2.562, 20.812], [7.758, 3.677, 21.094], [2.51, 7.816, 20.816], [4.322, 4.245, 18.922], [4.29, 2.699, 17.408], [2.509, 1.092, 22.206], [7.641, 9.175, 18.89], [0.759, 7.482, 22.627], [1.38, 5.792, 13.877], [8.299, 10.15, 12.191], [8.148, 8.113, 13.06], [9.698, 10.279, 15.514], [2.247, 10.482, 15.451], [2.326, 9.312, 17.022], [2.863, 1.369, 16.737], [5.753, 9.284, 14.798], [0.625, 0.835, 15.286], [2.6, 7.928, 13.527], [5.924, 4.958, 15.366], [8.884, 4.772, 12.932], [10.098, 2.043, 12.179], [6.486, 1.514, 12.796]]}, "structure_after_r2SCAN": {"cell_angstrom": [10.5, 10.5, 28.0], "elements": "O Si Si O Si Si O O O O O O O O Si Si O Si O O Si O Si O O O O O O O O O Si Si Si Si O Si O O O O O O O O O Si Si Si O O Si O Si Si Si O O Si O Si O O O O O O O O Si O O O O Hf O Hf Hf O O Hf O O Hf O O O O O O O O O Hf O O O O Hf Hf O Hf Hf Hf O O Hf O Hf O O Hf Hf Hf O Hf O Hf Hf O Hf O O O O O O O O O O O O Hf O O Hf O O Hf Hf O O O O Eu Li Li O O Li O Eu Li Li Li O", "tags": "00111101010010011110101010000111100000111001111110000100010111100000100121211221211121122222111212121221122221222221121211111112212111122221121211111111111111", "positions_angstrom": [[3.792, 8.636, 7.759], [7.759, 6.128, 6.026], [9.695, 1.16, 9.544], [6.522, 7.102, 11.708], [10.445, 8.792, 9.016], [1.505, 10.333, 10.999], [2.529, 9.743, 5.83], [4.07, 5.067, 9.941], [0.84, 8.974, 7.633], [9.687, 7.35, 9.128], [9.82, 1.981, 8.161], [0.315, 0.647, 6.141], [0.942, 8.921, 10.318], [5.934, 2.507, 5.735], [5.158, 8.145, 8.5], [6.56, 0.224, 11.929], [8.742, 6.126, 13.582], [3.163, 1.288, 9.18], [1.585, 3.335, 14.081], [5.305, 6.587, 8.118], [6.035, 3.138, 12.763], [7.894, 6.068, 7.637], [1.048, 4.274, 12.912], [7.062, 10.428, 5.69], [6.455, 3.073, 9.651], [6.581, 5.103, 5.578], [7.075, 1.338, 7.888], [5.059, 8.904, 5.452], [7.426, 7.683, 5.617], [5.052, 8.504, 10.016], [5.553, 9.461, 12.321], [6.384, 0.531, 10.331], [7.846, 3.521, 10.382], [0.003, 4.905, 6.165], [1.467, 10.311, 6.914], [2.9, 5.617, 5.959], [6.392, 8.9, 7.757], [5.436, 4.038, 6.043], [4.628, 3.613, 12.071], [3.838, 7.346, 12.035], [9.413, 10.079, 9.156], [0.161, 3.307, 6.011], [8.515, 2.015, 5.839], [7.299, 3.772, 11.898], [1.552, 10.108, 12.574], [8.716, 2.123, 10.418], [3.014, 2.699, 9.985], [-0.422, 6.477, 14.367], [6.098, 1.571, 9.123], [7.073, 1.446, 6.269], [10.377, 5.223, 7.764], [4.625, 1.343, 8.467], [3.629, 8.592, 6.123], [8.629, 4.812, 9.764], [6.535, 8.962, 6.118], [9.963, 1.967, 6.541], [4.356, 5.309, 8.382], [2.167, 4.502, 11.728], [9.2, 5.596, 5.444], [3.467, 3.949, 10.959], [2.957, 0.166, 10.343], [5.203, 7.99, 11.538], [0.478, 1.044, 10.562], [1.372, 5.433, 5.491], [4.016, 4.548, 5.372], [2.956, 5.472, 7.584], [5.168, 4.098, 7.658], [2.117, 0.875, 7.988], [-0.371, 1.657, 17.331], [3.246, 7.139, 5.551], [9.157, 5.873, 8.616], [7.735, 1.306, 15.811], [3.24, 8.061, 21.866], [6.394, 8.058, 14.646], [-0.258, 10.876, 21.821], [4.979, 0.763, 17.77], [3.228, 1.934, 18.156], [-0.258, 4.256, 20.331], [3.242, 9.507, 20.344], [6.369, 3.647, 14.244], [4.994, 5.671, 19.85], [1.266, 5.679, 17.79], [8.655, 3.913, 16.121], [3.292, 8.578, 14.524], [3.241, 4.255, 20.333], [-0.15, 8.099, 14.353], [4.881, 2.09, 16.196], [4.994, 10.92, 19.86], [-0.259, 5.621, 21.806], [6.739, 10.875, 21.821], [6.744, 5.622, 21.806], [1.492, 5.669, 19.85], [6.807, 4.392, 18.091], [4.67, 7.482, 17.126], [1.437, 0.668, 17.738], [6.739, 2.817, 21.862], [8.507, 9.264, 16.328], [6.739, 8.062, 21.865], [4.977, 9.906, 16.218], [4.99, 6.917, 21.436], [6.522, 8.505, 16.556], [3.239, 2.815, 21.864], [-0.258, 9.509, 20.346], [0.092, 2.803, 15.629], [6.767, 2.987, 16.213], [1.492, 3.141, 20.049], [8.492, 8.394, 20.055], [6.741, 9.508, 20.345], [8.49, 10.921, 19.865], [5.217, 5.695, 17.758], [4.99, 8.394, 20.053], [1.491, 10.922, 19.862], [8.491, 6.916, 21.436], [8.49, 1.674, 21.445], [1.491, 6.917, 21.436], [-0.234, 9.775, 18.222], [8.668, 5.45, 17.594], [-0.259, 2.817, 21.861], [8.392, 11.016, 17.6], [4.991, 1.67, 21.443], [-0.426, 7.005, 18.132], [-0.132, 8.37, 16.673], [1.798, 7.3, 16.771], [1.485, 4.305, 16.393], [7.08, 6.716, 17.231], [4.871, 4.648, 16.126], [6.755, 1.784, 17.974], [8.49, 3.142, 20.051], [3.245, 10.873, 21.818], [9.951, 6.189, 15.949], [3.242, 5.621, 21.807], [3.188, 9.866, 18.184], [10.112, 3.817, 12.414], [-0.258, 4.408, 18.292], [3.197, 8.713, 16.457], [8.492, 5.669, 19.849], [4.989, 3.142, 20.05], [6.74, 4.256, 20.332], [1.492, 8.395, 20.054], [3.281, 4.763, 18.182], [3.239, 3.252, 16.638], [1.491, 1.672, 21.444], [6.697, 9.75, 18.211], [-0.259, 8.062, 21.865], [0.9, 5.863, 13.566], [8.028, 10.317, 12.492], [7.842, 8.082, 13.081], [8.569, 11.02, 14.378], [1.281, 10.996, 14.307], [1.355, 9.77, 16.232], [1.86, 1.794, 16.082], [4.957, 9.358, 14.221], [-0.381, 1.489, 14.292], [2.027, 7.941, 13.0], [5.578, 5.389, 14.507], [8.518, 4.358, 13.199], [10.05, 1.923, 12.487], [6.018, 1.52, 12.752]]}, "run_times": ["melt and quench of 2 cells with the learned potential PET-MAD, 64 runs (158 atoms): 2,385 to 8,023 s each on 4 vCPUs (AMD EPYC, Intel Xeon).", "r²SCAN relaxation in VASP, 128 runs (158 atoms): 841 to 3,343 s each on 16 vCPUs (AMD EPYC, Intel Xeon).", "HSE06 single point in VASP, 4 runs (158 atoms): 1,158 to 1,667 s each on 16 vCPUs (AMD EPYC, Intel Xeon)."]}